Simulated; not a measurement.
{"formula": "CaMgSiO4", "space_group": "Pnma", "property": "Raman spectrum", "method": {"name": "harmonic modes at Γ, from force constants, Born charges and Raman tensors by perturbation theory in r²SCAN, with Placzek's formula for a powder's areas at 532 nm and 300 K, off resonance", "program": "The DFT code, with our own scripts for the modes, their symmetries and their areas", "known_error": "In our tests on 40 insulators, half of 110 measured Raman lines were met within 1.4%, and nine in ten within 7%; the line of largest area was the one that is measured strongest in 8 of 10 crystals (whose spectra we took from memory), and no efficiency was set against a measured one."}, "notes": ["Strongest means of largest area. Widths aren't calculated, and a narrow line may stand taller.", "Only a few kinds of bond are examined in naming a mode's motion, so it may also stretch others.", "The remaining notes are on the crystal's structure and ground state.", "The gap in r²SCAN is typically 20 to 30% too narrow, by our tests."], "caution": "Some of these results are doubtful; see the notes after them.", "values": {"lines_allowed_by_symmetry": 36, "strongest_line_cm-1": 818, "strongest_line_percent_of_area": 32, "strongest_line_efficiency_1e-9_per_cm_per_sr": 24, "total_efficiency_1e-9_per_cm_per_sr": 74, "lines": [{"frequency_cm-1": 143, "symmetry": "B3g", "area_percent_of_strongest": 2, "kinetic_energy_and_motion": "Ca 67%, O 25%"}, {"frequency_cm-1": 148, "symmetry": "Ag", "area_percent_of_strongest": 3, "kinetic_energy_and_motion": "Ca 66%, O 25%"}, {"frequency_cm-1": 165, "symmetry": "B2g", "area_percent_of_strongest": 5, "kinetic_energy_and_motion": "Ca 53%, O 27%, Si 20%"}, {"frequency_cm-1": 173, "symmetry": "Ag", "area_percent_of_strongest": 5, "kinetic_energy_and_motion": "Ca 50%, O 29%, Si 21%"}, {"frequency_cm-1": 216, "symmetry": "B1g", "area_percent_of_strongest": 1, "kinetic_energy_and_motion": "Ca 52%, O 29%, Si 19%"}, {"frequency_cm-1": 217, "symmetry": "B2g", "area_percent_of_strongest": "<1", "kinetic_energy_and_motion": "Ca 48%, O 38%"}, {"frequency_cm-1": 245, "symmetry": "B3g", "area_percent_of_strongest": 2, "kinetic_energy_and_motion": "O 94%; turns SiO₄ groups"}, {"frequency_cm-1": 258, "symmetry": "B1g", "area_percent_of_strongest": 2, "kinetic_energy_and_motion": "O 83%, Ca 16%; turns SiO₄ groups"}, {"frequency_cm-1": 259, "symmetry": "Ag", "area_percent_of_strongest": 11, "kinetic_energy_and_motion": "O 53%, Si 26%, Ca 21%; shifts SiO₄ groups"}, {"frequency_cm-1": 271, "symmetry": "B2g", "area_percent_of_strongest": 1, "kinetic_energy_and_motion": "O 61%, Si 23%, Ca 16%; shifts SiO₄ groups"}, {"frequency_cm-1": 271, "symmetry": "B1g", "area_percent_of_strongest": "<1", "kinetic_energy_and_motion": "O 79%, Si 18%; turns SiO₄ groups"}, {"frequency_cm-1": 272, "symmetry": "B3g", "area_percent_of_strongest": "<1", "kinetic_energy_and_motion": "O 72%, Si 20%"}, {"frequency_cm-1": 278, "symmetry": "Ag", "area_percent_of_strongest": 7, "kinetic_energy_and_motion": "O 48%, Ca 43%"}, {"frequency_cm-1": 306, "symmetry": "B2g", "area_percent_of_strongest": 2, "kinetic_energy_and_motion": "O 91%; turns SiO₄ groups"}, {"frequency_cm-1": 310, "symmetry": "Ag", "area_percent_of_strongest": 3, "kinetic_energy_and_motion": "O 79%"}, {"frequency_cm-1": 326, "symmetry": "B3g", "area_percent_of_strongest": "<1", "kinetic_energy_and_motion": "O 72%, Ca 17%"}, {"frequency_cm-1": 336, "symmetry": "B1g", "area_percent_of_strongest": 5, "kinetic_energy_and_motion": "O 72%, Ca 25%"}, {"frequency_cm-1": 336, "symmetry": "B2g", "area_percent_of_strongest": "<1", "kinetic_energy_and_motion": "Ca 66%, Si 17%, O 16%"}, {"frequency_cm-1": 404, "symmetry": "Ag", "area_percent_of_strongest": 7, "kinetic_energy_and_motion": "O 95%; bends SiO₄ groups"}, {"frequency_cm-1": 405, "symmetry": "B1g", "area_percent_of_strongest": 7, "kinetic_energy_and_motion": "O 99%; bends SiO₄ groups"}, {"frequency_cm-1": 410, "symmetry": "B2g", "area_percent_of_strongest": 18, "kinetic_energy_and_motion": "O 96%; bends SiO₄ groups"}, {"frequency_cm-1": 413, "symmetry": "B3g", "area_percent_of_strongest": 7, "kinetic_energy_and_motion": "O 96%; bends SiO₄ groups"}, {"frequency_cm-1": 530, "symmetry": "Ag", "area_percent_of_strongest": 7, "kinetic_energy_and_motion": "O 84%, Si 16%; bends SiO₄ groups"}, {"frequency_cm-1": 559, "symmetry": "B2g", "area_percent_of_strongest": "<1", "kinetic_energy_and_motion": "O 86%; bends SiO₄ groups"}, {"frequency_cm-1": 571, "symmetry": "B3g", "area_percent_of_strongest": "<1", "kinetic_energy_and_motion": "O 86%; bends SiO₄ groups"}, {"frequency_cm-1": 576, "symmetry": "B1g", "area_percent_of_strongest": "<1", "kinetic_energy_and_motion": "O 85%; bends SiO₄ groups"}, {"frequency_cm-1": 586, "symmetry": "Ag", "area_percent_of_strongest": 8, "kinetic_energy_and_motion": "O 76%, Si 23%; bends SiO₄ groups"}, {"frequency_cm-1": 599, "symmetry": "B2g", "area_percent_of_strongest": "<1", "kinetic_energy_and_motion": "O 75%, Si 23%; bends SiO₄ groups"}, {"frequency_cm-1": 818, "symmetry": "Ag", "area_percent_of_strongest": 100, "kinetic_energy_and_motion": "O 81%, Si 19%; stretches Si–O"}, {"frequency_cm-1": 827, "symmetry": "B2g", "area_percent_of_strongest": "<1", "kinetic_energy_and_motion": "O 79%, Si 21%; stretches Si–O"}, {"frequency_cm-1": 849, "symmetry": "Ag", "area_percent_of_strongest": 76, "kinetic_energy_and_motion": "O 75%, Si 25%; stretches Si–O"}, {"frequency_cm-1": 854, "symmetry": "B2g", "area_percent_of_strongest": "<1", "kinetic_energy_and_motion": "O 75%, Si 24%; stretches Si–O"}, {"frequency_cm-1": 881, "symmetry": "B3g", "area_percent_of_strongest": "<1", "kinetic_energy_and_motion": "O 55%, Si 45%; stretches Si–O antisymmetrically"}, {"frequency_cm-1": 897, "symmetry": "B1g", "area_percent_of_strongest": 13, "kinetic_energy_and_motion": "O 54%, Si 46%; stretches Si–O antisymmetrically"}, {"frequency_cm-1": 953, "symmetry": "Ag", "area_percent_of_strongest": 16, "kinetic_energy_and_motion": "O 55%, Si 45%; stretches Si–O antisymmetrically"}, {"frequency_cm-1": 958, "symmetry": "B2g", "area_percent_of_strongest": "<1", "kinetic_energy_and_motion": "O 56%, Si 44%; stretches Si–O antisymmetrically"}], "optical_modes_by_where_symmetry_allows_them": {"Raman": "11Ag + 7B1g + 11B2g + 7B3g", "infrared": "13B1u + 9B2u + 13B3u", "neither Raman nor infrared": "10Au"}, "mean_electronic_permittivity": 2.75}, "structure": {"cell": {"a": 11.091, "b": 6.366, "c": 4.815}, "sites": [["Ca", "4c", 0.2236, 0.25, 0.4777], ["Mg", "4a", 0, 0, 0], ["Si", "4c", 0.4194, 0.25, 0.911], ["O", "4c", 0.0518, 0.25, 0.7476], ["O", "4c", 0.4232, 0.25, 0.2469], ["O", "8d", 0.1469, 0.5448, 0.2723]], "relaxed_in": "r²SCAN", "starting_structure": "a measured one from the Crystallography Open Database"}, "ground_state": {"method": "r²SCAN", "program": "dft", "energy_above_hull_meV_per_atom": 0, "magnetic_order": "none"}, "notes_on_the_results": {"notes": ["The line at 849 cm⁻¹ is 76% as strong as the strongest, so the calculation's error could make them change places.", "In the vibration at 818 cm⁻¹, with the largest move of an atom taken as 0.1 Å, the first-order changes of length include +0.01 to +0.14 Å for Si–O (1.62 to 1.66 Å long, and changing most at 1.66), −0.03 to 0.00 Å for Mg–O (2.08 to 2.18 Å long, and changing most at 2.18) and −0.06 to 0.00 Å for Ca–O (2.29 to 2.48 Å long, and changing most at 2.31).", "For the three strongest lines, the sites with at least 15% of the kinetic energy are: O1 (62%) and Si (19%) in the Ag line at 818 cm⁻¹; O3 (59%) and Si (25%) in the Ag line at 849 cm⁻¹; O1 (56%) and O3 (30%) in the B2g line at 410 cm⁻¹. An element's sites are numbered in the structure's order.", "A separate calculation of its harmonic spectrum, by frozen waves, found no imaginary mode at its own wavevectors.", "The remaining notes are on the crystal's structure and ground state.", "Learned potentials relaxed some other structures of this formula and put them higher, and DFT didn't calculate them, so one may still be lower."]}, "run_times": {"this_property": ["r²SCAN DFPT Γ-point phonons, permittivity and Born charges with their ground state (28 atoms, 24 k-points, further k-points of its own for the field's response): 58 s on 16 vCPUs (AMD EPYC).", "r²SCAN DFPT Raman tensors and χ⁽²⁾ with their ground state (28 atoms, 24 k-points, 40-point k-mesh for the density and further k-points of its own for the field's response): 85 s on 16 vCPUs (Intel Xeon).", "Together these used 38 vCPU-minutes."]}}